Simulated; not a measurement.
{"formula": "W3Mo", "space_group": "Fm-3m", "property": "phonon-limited electrical resistivity", "method": {"name": "Harmonic phonons and their coupling to the electrons by linear response in r²SCAN, without spin–orbit coupling, and then the Boltzmann equation, whose result our own script scales to the converged plasma energy", "program": "dft", "known_error": "In our tests it gave 0.35 to 1.6 times the measured resistivities of 37 compounds, and typically 0.85 times."}, "notes": ["W and Mo are ordered here on sites with like surroundings, over which a real sample may mix them at random. The resistivity is the ordered model's. Scattering by disorder is left out, and can far outweigh the phonons', so the disordered alloy's may be many times higher.", "The mesh of phonons stands for a supercell 13 Å wide. The electrons' smearing of 0.4 eV, with which the phonons were calculated, can hide a weak charge-density wave. For the sums over the Fermi surface, the phonons and their coupling were interpolated onto a much denser mesh.", "The wire is a square one along an edge of the cubic cell, whose walls scatter every electron diffusely. Wires in other directions may differ: in our two tests on cubic metals, they gave up to 7% more in NiAl, and about twice as much in ReO₃.", "Spin–orbit coupling is left out, which may matter with W.", "In our tests on 20 superconductors, λ in r²SCAN was typically 1.5 times the value inferred from experiment."], "caution": "Some of these results are doubtful; see the notes after them.", "structure": {"cell": {"a": 6.329}, "sites": [["W", "4a", 0, 0, 0], ["W", "8c", 0.25, 0.25, 0.25], ["Mo", "4b", 0.5, 0.5, 0.5]], "relaxed_in": "r²SCAN", "starting_structure": "a calculated one from the Open Quantum Materials Database"}, "values": {"resistivity_300K_microohm_cm": 5.9, "resistivity_rise_300K_percent_per_K": 0.37, "resistivity_77K_microohm_cm": 0.73, "resistivity_of_8nm_wire_along_best_of_three_axes_300K_microohm_cm": 17, "current_weighted_mean_free_path_300K_nm": 16, "drude_lifetime_300K_fs": 16, "electronic_thermal_conductivity_by_wiedemann_franz_300K_W_per_m_K": 120, "plasma_energy_eV": 7.3, "root_mean_square_fermi_speed_1e6_m_per_s": 0.89, "states_of_both_spins_at_fermi_level_per_eV_per_atom": 0.41, "electron_phonon_coupling_lambda": 0.29, "transport_electron_phonon_coupling": 0.28, "phonon_energy_below_which_half_of_the_transport_coupling_lies_meV": 21, "phonon_energy_below_which_half_of_the_resistivity_at_77K_lies_meV": 20}, "ground_state": {"method": "r²SCAN", "program": "dft", "energy_above_hull_meV_per_atom": 2, "magnetic_order": "none"}, "notes_on_the_results": {"notes": ["The density of states is averaged over much less than 0.1 eV, and a mean over that range differs from it.", "In μΩ cm, the resistivity is 1207 times the transport coupling, λ_tr, over the square of the plasma energy in eV, times 0.94 for how fully 300 K excites the phonons, and times 0.97 for the rest: the current favours the states that scatter least, and the bands change within kT of the Fermi level. The rise with temperature and the value at 77 K are by Ziman's formula, which at 77 K lay 10 to 80% above the full Boltzmann equation in our tests.", "The mean free path isn't scaled to the converged plasma energy, and its convergence with the mesh for the Fermi surface wasn't checked. With an eighth of the points on the mesh for the Fermi surface, the resistivity comes out 9% lower, and the wire's differs by under 1%. That is usually mostly the coarser mesh's own error, and no error bar. The full mesh's density of states is within 3% of the converged one. The phonons' own mesh wasn't refined. The phonons were calculated directly at none of the wavevectors that would double the primitive cell, so an instability there could be missed."]}, "run_times": {"this_property": ["r²SCAN single point (4 atoms, 5×5×5 k-mesh): 3 s on 4 vCPUs (AMD EPYC).", "r²SCAN relaxation, 2 runs (4 atoms, 4 steps): 7 s (9×9×9 k-mesh) and 10 s (15×15×15 k-mesh) on 4 vCPUs (AMD EPYC).", "r²SCAN DFPT electron–phonon coupling with its ground state, Boltzmann resistivity and Eliashberg equations (4 atoms, 9×9×9 k-mesh, 3×3×3 q-mesh, 22×22×22 fine k- and q-mesh): 12 min on 16 vCPUs (AMD EPYC).", "Together these used 3.1 vCPU-hours."]}}